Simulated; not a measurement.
{"subject": "A step of wet etching: the Ga–N bond of GaF₂(H₂O)–NHGa(OH)₂(H₂O), attacked in water by F⁻, with 3 further water molecules", "context": "The cluster is a free molecule that stands for one site of GaN, with no lattice to hold it. A metal starts with at most four neighbours here, fewer than it has in many solids, and so may react far more easily than its film. Its levels include its uptake of water, which is taken to be fast, so they aren't like for like with a nonmetal's. It can take up only the case's own few waters, which it shares with any second metal, so it may still have too few. The etchant is met in ammonium fluoride and buffered HF. Clusters and etchants are crossed systematically, so this needn't be a workable etch, and one step's rate isn't a film's etch rate.", "cluster_smiles": "[OH][Ga]([OH])(<-[OH2])[NH:2][Ga:1](<-[OH2])([F])[F]", "etchant_smiles": "[F-:3]", "numbered_atoms": "1 is the centre, 2 leaves it, and 3 or an atom like it attacks. Protons on N, O, S and halogens are free to move, so the names are of the starting forms.", "total_charge": -1, "method": {"search": "A learned potential (OrbMol-v2), with a correction for the solvent that we fitted to DFT, searched at random for the complexes, intermediates and saddles, with protons passing directly or by way of the other molecules. It kept only paths on which the named etchant breaks the named bond, though a water may bind the centre too, and which leave the cluster's other bonds whole. So an attack by another of the molecules, on another bond or on a capping group may be faster. It also left out structures with a further bridge to a metal, which can be much lower. Most of that search ran on a quicker network that we taught to copy the potential, which then refined the lowest. A second search tried more of the waters on each metal, and other ways of sharing them and their protons, at the minima and saddles of the likelier paths, and a third did so again at those that then seemed to decide the barrier. DFT converged those that seemed clearly lower, and ωB97M-V chose among them. B3LYP-D4 binds each of a metal's ligands about 10 kJ/mol more weakly than ωB97M-V. That, and its liking for H₃O⁺, were then allowed for in choosing those forms, the paths and the side wells. All structures are closed shells, so no path by way of radicals, or of the solid's own electrons and holes, was searched.", "structures_and_vibrations": "B3LYP-D4 in PySCF, in a C-PCM continuum of water with SMD's radii (but at least 2 Å for metals), then converged the lowest candidates, followed each saddle downhill to both its ends by relaxations in short steps, and gave the vibrations, by differences of its forces. Its basis is def2-SVP on H to F, and def2-TZVP on heavier atoms without the main groups' f functions, with diffuse functions on N, chalcogens and halogens. Every structure, vibration and energy here is from DFT or beyond. ", "energies": "Final energies are single points by PySCF, in the def2-TZVPD basis with density fitting, in SMD's continuum of water at 25 °C, with SMD18's radii for Br and I and at least 2 Å for each metal. Elements past Kr have def2's scalar-relativistic core potentials, and there is no other relativity, no spin–orbit coupling and no counterpoise correction. The second continuum is C-PCM, with 1.2 times the van der Waals radii (1.32 Å for H, and at least 2.4 Å for metals) and no surface tensions. The values in a vacuum are on the same structures. There most ions with two or more negative charges don't bind their last electrons, which only the basis holds in. CCSD(T) is a composite estimate of its basis limit in a vacuum, with ωB97M-V's solvation energy added: Hartree–Fock in quadruple zeta, MP2's correlation extrapolated from triple and quadruple zeta (both by PySCF), and Psi4's DLPNO-CCSD(T) less its local MP2 in triple zeta, with its normal cut-offs, but for a tight one on pairs and looser ones on triples. The bases are jun-cc-pV(n+d)Z for H, B to F and Al to Cl, cc-pwCVnZ for the d block, and aug-cc-pwCVnZ less its highest diffuse shell for the heavier p block, with core potentials from Cu on. The d block's outer cores and the heavier p block's d shells are correlated, and other cores are frozen. On 14 small reactions of ours, the local approximation was 0.014 eV (0.6% of their mean size) from canonical CCSD(T) on average, and at most 0.04 eV (3%), and bound every complex a little too weakly.", "charges_and_bond_orders": "Charges, Wiberg's bond orders (both in intrinsic atomic orbitals) and frontier levels are ωB97M-V's in SMD. Atoms are numbered by their lines in that point's own structure, and angles are in degrees.", "free_energies": "A free energy adds to each method's energy the zero-point and thermal terms of a rigid rotor and harmonic oscillator, with Grimme's free-rotor entropy for soft modes, at 1 mol/L. Each state is the lowest arrangement that was found for it, with no symmetry number or entropy of conformers, so values are for one bond. Changes of conformer and of hydrogen bonds, the moves of protons away from an intermediate's centre or within the reactants' and products' complexes, and a metal's uptake of water are all taken to be fast.", "barriers_and_rates": "The barrier is the largest rise in free energy along the path, from the separate reactants, their complex, or any intermediate that is reached before that rise's top. B3LYP-D4, with estimated thermal terms, judges which minima off the path are so reached. But where such a minimum seemed deep enough to raise the barrier, and its way in lay within about 30 kJ/mol of that top, ωB97M-V at 25 °C settles it for all methods. Every method's barrier is along the path that is lowest by ωB97M-V, which needn't be its own lowest. Rates are Eyring's, with no tunnelling or recrossing. The continuum is that of pure water at 25 °C at every temperature, which is a rough stand-in for a hot or concentrated bath, and its own entropy is counted in the energy. Bringing molecules together costs a gas's entropy here, so a barrier from the separate reactants probably grows too fast with temperature, by roughly 15 kJ/mol in 100 K, and these rates give no reliable activation energy."}, "known_errors": "These calculations missed their check against measurements, in every method. On 31 measured rates of molecules in water, ωB97M-V's barriers are 13 kJ/mol (17%) off on average, which is over a hundredfold in rate. It orders 49 of 53 clearly different pairs of molecules' rates rightly, but its differences are about as far off as the measured ones are large. Against 19 etch rates of Si, Ge and their compounds, each taken as one site's barrier, it's 27 kJ/mol (30%) off, and orders only 16 of 21 clear pairs rightly, so it doesn't predict selectivities. Its 22 activation energies are 30 kJ/mol (51%) too low on average. No molecule tested an oxidation, fluoride's attack on Si, or any bond of Si or Ge but Si–O, and nothing tested HfO₂, ZrO₂, a low-k film or any III–V compound but AlN. For metals, ωB97M-V's barriers are 15 kJ/mol (29%) too low on average for eight exchanges on dissolved Al and Ga. Against nine etch rates of metals' oxides they are 44 (54%) too low, and order only 8 of 14 clear pairs rightly. In our own tests, three new searches in place of the one, with an earlier and less thorough way of following them up, moved 102 barriers by 4 kJ/mol (6%) on average, 13 of them by over 10, and by at most 26. Converging and vibrating the structures again in a triple-zeta basis on every atom moved 21 smaller cases' barriers by 1.2 kJ/mol (1.4%) on average, and by at most 4. The forces leave out the grid's response. Adding it, on a finer grid, moved 34 structures' free energies by 0.3 kJ/mol on average (0.4% of a typical barrier), and by at most 3.", "separate_reactants": {"about": "The zero of every level is the cluster alone at 1 mol/L, and the etchant together with its waters at 1 mol/L, each in the continuum. The cluster's form has NH₂(Ga)(Ga) and OH(Ga) in place of the named form's NH(Ga)(Ga) and OH₂(Ga), since none was found that is clearly lower by ωB97M-V. Its metal has taken up no more water there, so the other levels include any that it then binds.", "cluster": {"centre": "Ga6", "centre's_charge": 1.48, "centre's_neighbours": [{"atoms": "Ga6–N5", "group": "NH₂(Ga), which leaves", "length_ang": 1.954, "bond_order": 0.55, "charge": -0.96, "hydrogen_bonds_accepted": 0}, {"atoms": "Ga6–O7", "group": "OH", "length_ang": 1.853, "bond_order": 0.62, "charge": -0.86, "hydrogen_bonds_accepted": 1, "angle_from_the_leaving_atom": 107}, {"atoms": "Ga6–F8", "group": "F", "length_ang": 1.814, "bond_order": 0.58, "charge": -0.63, "hydrogen_bonds_accepted": 0, "angle_from_the_leaving_atom": 110}, {"atoms": "Ga6–F9", "group": "F", "length_ang": 1.816, "bond_order": 0.58, "charge": -0.63, "hydrogen_bonds_accepted": 0, "angle_from_the_leaving_atom": 110}], "highest_filled_eV": -11.014, "lowest_empty_eV": 0.286}, "etchant_with_its_waters": {"molecules": "F⁻ + 3 H₂O", "highest_filled_eV": -11.043, "imaginary_modes_counted_as_real_per_cm": ["44i"]}}, "mechanism": "binding first: the metal takes a new group, beside its waters or in place of one, and the bond breaks afterwards", "lowest_path_found": [{"point": "the reactants' complex", "molecules": "Ga₂H₁₁NO₆F₂ + F⁻ + H₂O", "free_energy_at_25_C_kJ_per_mol": {"ωB97M-V": -8.6, "PBE0-D3(BJ)": 1.0, "r²SCAN-D4": -20.6, "LC-ωPBE-D3(BJ)": 4.9, "ωB97M-V in C-PCM": -30.8}, "energy_without_thermal_terms_by_ωB97M-V_kJ_per_mol": -100.5, "centre": "Ga6", "centre's_charge": 1.33, "centre's_neighbours": [{"atoms": "Ga6–N5", "group": "NH₂(Ga), which leaves", "length_ang": 2.029, "bond_order": 0.47, "charge": -0.95, "hydrogen_bonds_accepted": 0}, {"atoms": "Ga6–O7", "group": "OH₂", "length_ang": 2.07, "bond_order": 0.36, "charge": -0.73, "hydrogen_bonds_accepted": 0, "angle_from_the_leaving_atom": 94}, {"atoms": "Ga6–F8", "group": "F", "length_ang": 1.884, "bond_order": 0.49, "charge": -0.68, "hydrogen_bonds_accepted": 0, "angle_from_the_leaving_atom": 96}, {"atoms": "Ga6–F9", "group": "F", "length_ang": 1.892, "bond_order": 0.49, "charge": -0.69, "hydrogen_bonds_accepted": 0, "angle_from_the_leaving_atom": 95}, {"atoms": "Ga6–O11", "group": "OH₂", "length_ang": 2.078, "bond_order": 0.35, "charge": -0.73, "hydrogen_bonds_accepted": 0, "angle_from_the_leaving_atom": 89}, {"atoms": "Ga6–O12", "group": "OH₂", "length_ang": 2.092, "bond_order": 0.35, "charge": -0.71, "hydrogen_bonds_accepted": 0, "angle_from_the_leaving_atom": 173}]}, {"point": "saddle 1", "what": "Between the two ends of its descents, Ga6–F10 forms.", "unstable_mode_per_cm": "71i", "that_mode_mostly_changes": ["Ga6–F10"], "free_energy_at_25_C_kJ_per_mol": {"ωB97M-V": 6.6, "PBE0-D3(BJ)": 3.9, "r²SCAN-D4": -6.2, "LC-ωPBE-D3(BJ)": 12.3, "ωB97M-V in C-PCM": -7.3}, "energy_without_thermal_terms_by_ωB97M-V_kJ_per_mol": -73.7, "centre": "Ga6", "centre's_charge": 1.41, "centre's_neighbours": [{"atoms": "Ga6–N5", "group": "NH₂(Ga), which leaves", "length_ang": 1.955, "bond_order": 0.54, "charge": -0.96, "hydrogen_bonds_accepted": 0}, {"atoms": "Ga6–O7", "group": "OH", "length_ang": 1.834, "bond_order": 0.67, "charge": -0.9, "hydrogen_bonds_accepted": 1, "angle_from_the_leaving_atom": 122}, {"atoms": "Ga6–F8", "group": "F", "length_ang": 1.847, "bond_order": 0.52, "charge": -0.62, "hydrogen_bonds_accepted": 1, "angle_from_the_leaving_atom": 103}, {"atoms": "Ga6–F9", "group": "F", "length_ang": 1.824, "bond_order": 0.58, "charge": -0.64, "hydrogen_bonds_accepted": 0, "angle_from_the_leaving_atom": 108}, {"atoms": "Ga6–F10", "group": "F", "length_ang": 2.825, "bond_order": 0.09, "charge": -0.67, "hydrogen_bonds_accepted": 2, "angle_from_the_leaving_atom": 77}]}, {"point": "intermediate 1", "what": "an intermediate with the bond whole, and a new group other than water on the metal", "molecules": "Ga₂H₉NO₅F₃⁻ + 2 H₂O", "free_energy_at_25_C_kJ_per_mol": {"ωB97M-V": -20.4, "PBE0-D3(BJ)": -5.2, "r²SCAN-D4": -27.8, "LC-ωPBE-D3(BJ)": -3.3, "ωB97M-V in C-PCM": -36.5}, "energy_without_thermal_terms_by_ωB97M-V_kJ_per_mol": -112.0, "centre": "Ga6", "centre's_charge": 1.35, "centre's_neighbours": [{"atoms": "Ga6–N5", "group": "NH₂(Ga), which leaves", "length_ang": 2.046, "bond_order": 0.45, "charge": -0.95, "hydrogen_bonds_accepted": 0}, {"atoms": "Ga6–O7", "group": "OH₂", "length_ang": 2.134, "bond_order": 0.31, "charge": -0.71, "hydrogen_bonds_accepted": 0, "angle_from_the_leaving_atom": 85}, {"atoms": "Ga6–F8", "group": "F", "length_ang": 1.894, "bond_order": 0.48, "charge": -0.69, "hydrogen_bonds_accepted": 0, "angle_from_the_leaving_atom": 91}, {"atoms": "Ga6–F9", "group": "F", "length_ang": 1.882, "bond_order": 0.5, "charge": -0.68, "hydrogen_bonds_accepted": 0, "angle_from_the_leaving_atom": 170}, {"atoms": "Ga6–F10", "group": "F", "length_ang": 1.91, "bond_order": 0.45, "charge": -0.65, "hydrogen_bonds_accepted": 1, "angle_from_the_leaving_atom": 93}, {"atoms": "Ga6–O13", "group": "OH₂", "length_ang": 2.123, "bond_order": 0.32, "charge": -0.72, "hydrogen_bonds_accepted": 0, "angle_from_the_leaving_atom": 92}]}, {"point": "saddle 2", "what": "Between the two ends of its descents, Ga6–N5 breaks.", "unstable_mode_per_cm": "124i", "that_mode_mostly_changes": ["N5–Ga6"], "free_energy_at_25_C_kJ_per_mol": {"ωB97M-V": 40.2, "PBE0-D3(BJ)": 43.8, "r²SCAN-D4": 31.3, "LC-ωPBE-D3(BJ)": 56.2, "ωB97M-V in C-PCM": 22.9}, "energy_without_thermal_terms_by_ωB97M-V_kJ_per_mol": -39.1, "centre": "Ga6", "centre's_charge": 1.45, "centre's_neighbours": [{"atoms": "Ga6–N5", "group": "NH₂(Ga), which leaves", "length_ang": 3.007, "bond_order": 0.1, "charge": -0.99, "hydrogen_bonds_accepted": 1}, {"atoms": "Ga6–O7", "group": "OH", "length_ang": 1.82, "bond_order": 0.72, "charge": -0.94, "hydrogen_bonds_accepted": 0, "angle_from_the_leaving_atom": 71}, {"atoms": "Ga6–F8", "group": "F", "length_ang": 1.827, "bond_order": 0.56, "charge": -0.65, "hydrogen_bonds_accepted": 0, "angle_from_the_leaving_atom": 174}, {"atoms": "Ga6–F9", "group": "F", "length_ang": 1.829, "bond_order": 0.53, "charge": -0.61, "hydrogen_bonds_accepted": 1, "angle_from_the_leaving_atom": 76}, {"atoms": "Ga6–F10", "group": "F", "length_ang": 1.852, "bond_order": 0.49, "charge": -0.59, "hydrogen_bonds_accepted": 2, "angle_from_the_leaving_atom": 85}]}, {"point": "the products' complex", "molecules": "GaH₆NO₃ + GaHOF₃⁻ + 3 H₂O", "free_energy_at_25_C_kJ_per_mol": {"ωB97M-V": -30.6, "PBE0-D3(BJ)": -29.6, "r²SCAN-D4": -37.7, "LC-ωPBE-D3(BJ)": -21.3, "ωB97M-V in C-PCM": -42.9}, "energy_without_thermal_terms_by_ωB97M-V_kJ_per_mol": -109.3, "centre": "Ga6", "centre's_charge": 1.5, "centre's_neighbours": [{"atoms": "Ga6–N5", "group": "NH₃(Ga), which leaves", "length_ang": 3.789, "bond_order": 0, "charge": -0.79, "hydrogen_bonds_accepted": 0}, {"atoms": "Ga6–O7", "group": "OH", "length_ang": 1.832, "bond_order": 0.66, "charge": -0.87, "hydrogen_bonds_accepted": 2}, {"atoms": "Ga6–F8", "group": "F", "length_ang": 1.825, "bond_order": 0.55, "charge": -0.61, "hydrogen_bonds_accepted": 1}, {"atoms": "Ga6–F9", "group": "F", "length_ang": 1.811, "bond_order": 0.59, "charge": -0.63, "hydrogen_bonds_accepted": 0}, {"atoms": "Ga6–F10", "group": "F", "length_ang": 1.82, "bond_order": 0.55, "charge": -0.61, "hydrogen_bonds_accepted": 1}]}], "barrier": {"at_25_C_kJ_per_mol": {"ωB97M-V": 60.6, "PBE0-D3(BJ)": 49.0, "r²SCAN-D4": 59.2, "LC-ωPBE-D3(BJ)": 59.5, "ωB97M-V in C-PCM": 59.3}, "range_over_the_methods_kJ_per_mol": 11.6, "that_range_as_percent_of_ωB97M-V's_barrier": 19, "by_ωB97M-V_it_runs": "from intermediate 1 to saddle 2", "its_parts_by_ωB97M-V_kJ_per_mol": {"energy_in_a_vacuum": -19.0, "the_continuum": 91.9, "zero_point_energy": -8.5, "thermal_enthalpy": 1.1, "minus_T_times_entropy": -4.9}, "the_same_rise_by_the_structures'_B3LYP-D4_kJ_per_mol": 59.7}, "rates": [{"celsius": 25, "barrier_by_ωB97M-V_kJ_per_mol": 60.6, "log10_of_the_rate_per_second_with_1_mol_per_L_of_etchant": {"ωB97M-V": 2.2, "PBE0-D3(BJ)": 4.2, "r²SCAN-D4": 2.4, "LC-ωPBE-D3(BJ)": 2.4, "ωB97M-V in C-PCM": 2.4}}, {"celsius": 80, "barrier_by_ωB97M-V_kJ_per_mol": 60.3, "log10_of_the_rate_per_second_with_1_mol_per_L_of_etchant": {"ωB97M-V": 3.9, "PBE0-D3(BJ)": 4.6, "r²SCAN-D4": 4.2, "LC-ωPBE-D3(BJ)": 2.7, "ωB97M-V in C-PCM": 4.1}}], "net_reaction": {"about": "That bond's reaction with the neutral reagent, between separate molecules in the continuum with no explicit water, each at 1 mol/L but for water, which is pure. The form of [OH][Ga]([OH])(<-[OH2])[NH][Ga](<-[OH2])([F])[F] that is used has NH₂(Ga)(Ga) and OH(Ga) in place of the named form's NH(Ga)(Ga) and OH₂(Ga), since none was found that is clearly lower by ωB97M-V. The form of [NH2][Ga]([OH])([OH])<-[OH2] that is used has NH₃(Ga) and OH(Ga) in place of the named form's NH₂(Ga) and OH₂(Ga), since none was found that is clearly lower by ωB97M-V. Against eight measured equilibria, ωB97M-V's net reactions are 28 kJ/mol (109%) too favourable for the four in which HF replaces a borate's OH, and 6 (47%) off on average for the rest. Against the NBS tables (Wagman et al., J. Phys. Chem. Ref. Data 11, Suppl. 2, 1982), ωB97M-V in SMD hydrates a lone HF 14 kJ/mol (43%) too weakly, and a water 4 kJ/mol (16%) too strongly, which by itself makes the side with HF too high.", "smiles": "F + [OH][Ga]([OH])(<-[OH2])[NH][Ga](<-[OH2])([F])[F] >> [NH2][Ga]([OH])([OH])<-[OH2] + [OH2]->[Ga]([F])([F])[F]", "free_energy_at_25_C_kJ_per_mol": {"ωB97M-V": -34.6, "PBE0-D3(BJ)": -27.6, "r²SCAN-D4": -34.3, "LC-ωPBE-D3(BJ)": -32.1, "CCSD(T)": -33.9, "ωB97M-V in C-PCM": -24.8}, "energy_without_thermal_terms_by_ωB97M-V_kJ_per_mol": -17.2}, "starts_in_the_search": 10181, "series": ["MF₂(H₂O)–NHM(OH)₂(H₂O), in which what changes is the element M", "GaF₂(H₂O)–NHGa(OH)₂(H₂O) with each etchant"], "structures_ang": {"the separate cluster": ["O 2.055 1.283 -0.583", "Ga 1.309 -0.210 0.163", "O 2.299 -1.629 0.749", "O 0.281 0.423 1.727", "N -0.106 -0.817 -1.055", "Ga -1.832 0.097 -0.979", "O -2.027 0.752 0.743", "F -1.880 1.411 -2.228", "F -3.159 -1.073 -1.387", "H 2.783 1.637 -0.051", "H 3.164 -1.355 1.088", "H -0.265 -1.819 -0.893", "H 0.265 -0.198 2.475", "H 0.250 -0.750 -2.016", "H -2.440 1.628 0.788", "H -0.698 0.621 1.458"], "the reactants' complex": ["O -2.064 -1.666 -0.493", "Ga -2.051 0.011 -1.334", "O -3.302 0.225 -2.676", "O -2.131 1.262 0.057", "N -0.255 0.261 -2.059", "Ga 1.325 0.093 -0.796", "O 0.416 -1.364 0.362", "F 2.182 -1.288 -1.750", "F 2.359 1.447 -1.619", "F 1.752 1.217 2.624", "O 0.459 1.545 0.412", "O 2.798 -0.010 0.686", "O 0.219 -0.827 2.986", "H -2.221 -2.392 -1.115", "H 2.499 0.479 1.524", "H 0.667 -1.495 3.526", "H -2.695 0.970 0.788", "H -0.105 -0.405 -2.823", "H -0.512 -1.602 0.064", "H -0.186 1.186 -2.493", "H -0.541 1.472 0.448", "H 0.345 -1.173 1.339", "H -4.206 0.116 -2.345", "H 3.592 0.452 0.373", "H 0.825 1.524 1.339", "H 0.830 -0.037 2.976"], "saddle 1": ["O -1.544 1.144 -0.451", "Ga -0.739 0.816 1.182", "O -1.527 1.805 2.512", "O -0.741 -1.037 1.634", "N 1.181 1.165 0.932", "Ga 2.194 0.116 -0.369", "O 1.530 -1.418 -1.124", "F 2.369 1.266 -1.803", "F 3.899 -0.064 0.255", "F 1.488 -1.819 1.564", "O 0.048 2.767 -2.036", "O -2.162 -2.473 -0.115", "O -0.993 -1.004 -2.069", "H -2.480 1.382 -0.374", "H -1.259 1.500 3.392", "H 1.640 1.053 1.843", "H 0.301 -1.447 1.624", "H 1.295 2.156 0.688", "H -1.294 -1.603 1.021", "H 1.404 -2.018 -0.365", "H 0.893 2.275 -2.011", "H -0.557 2.225 -1.480", "H -1.885 -3.400 -0.156", "H -1.770 -2.042 -0.922", "H -0.054 -1.163 -1.791", "H -1.238 -0.182 -1.579"], "intermediate 1": ["O -1.538 1.250 -0.883", "Ga 0.224 1.653 -0.404", "O 0.696 3.317 -1.043", "O 0.453 1.489 1.461", "N 1.141 0.090 -1.116", "Ga 0.735 -1.759 -0.342", "O 1.481 -0.954 1.488", "F 2.467 -2.373 -0.801", "F 0.368 -3.306 0.666", "F -0.095 -2.367 -1.951", "O -1.440 0.010 2.720", "O -1.618 -0.440 -3.113", "O -1.207 -1.152 0.263", "H -2.208 1.875 -0.573", "H 1.575 3.583 -0.734", "H 2.154 0.211 -1.029", "H 0.866 2.261 1.874", "H 0.965 0.032 -2.123", "H 1.140 -1.461 2.241", "H 1.172 -0.011 1.622", "H -0.766 0.653 2.381", "H -1.025 -0.409 3.488", "H -1.658 0.224 -2.391", "H -1.085 -1.171 -2.727", "H -1.278 -0.917 1.223", "H -1.519 -0.327 -0.197"], "saddle 2": ["O 0.708 -1.439 0.008", "Ga -0.890 -0.670 0.886", "O -2.139 -1.838 0.146", "O -0.603 -0.918 2.701", "N -0.881 1.166 0.471", "Ga 1.841 2.064 -0.439", "O 1.122 3.340 0.641", "F 3.407 2.750 -1.085", "F 1.008 1.532 -1.979", "F 2.440 0.530 0.407", "O 1.809 0.320 3.175", "O -2.313 -1.319 -2.485", "O 0.402 -1.063 -2.536", "H 1.473 -0.844 0.199", "H -3.006 -1.741 0.568", "H 0.589 -0.102 -2.472", "H -0.628 -1.854 2.951", "H -1.269 1.343 -0.458", "H 0.283 2.942 0.935", "H 2.109 0.456 2.258", "H 0.947 -0.151 3.068", "H 0.607 -1.392 -1.007", "H -2.322 -1.548 -1.514", "H -2.641 -2.110 -2.939", "H -0.582 -1.136 -2.631", "H -1.471 1.683 1.128"], "the products' complex": ["O -0.751 -0.130 -1.864", "Ga -0.569 -1.425 -0.563", "O -2.258 -2.178 -0.419", "O 0.846 -2.605 -0.775", "N -0.143 -0.604 1.212", "Ga 1.953 2.162 -0.310", "O 0.477 2.193 0.774", "F 3.237 1.022 0.306", "F 2.753 3.766 -0.565", "F 1.480 1.521 -1.948", "O -3.569 -0.052 0.861", "O 3.028 -1.736 0.649", "O -1.996 1.881 -0.472", "H 0.076 0.375 -1.985", "H -2.250 -2.989 0.110", "H 0.981 -2.861 -1.699", "H -1.196 2.121 0.045", "H 0.682 -1.043 1.633", "H 0.618 2.704 1.586", "H 0.056 0.412 1.128", "H -3.044 0.679 0.464", "H -3.188 -0.859 0.444", "H 3.069 -0.771 0.505", "H -0.922 -0.712 1.867", "H -1.645 1.177 -1.074", "H 2.276 -2.047 0.090"]}, "run_times": ["search by a learned potential (OrbMol-v2) plus a model of solvation (26 atoms): 557 s on 32 vCPUs (AMD EPYC).", "convergence of saddles, with the descents to their ends, by B3LYP-D4 in C-PCM water, in PySCF, 4 runs (26 atoms): 365 to 1,015 s each on 16 vCPUs (AMD EPYC, Intel Xeon).", "relaxation of the lowest candidates by B3LYP-D4 in C-PCM water, in PySCF, 6 runs (26 atoms): 233 to 557 s each on 16 vCPUs (AMD EPYC, Intel Xeon).", "search by a learned potential (OrbMol-v2) plus a model of solvation, 10 runs (10 to 26 atoms): 32 to 790 s each on 16 vCPUs (AMD EPYC, Intel Xeon).", "vibrations by B3LYP-D4 in C-PCM water, in PySCF, 6 runs (26 atoms): 600 to 1,233 s each on 32 vCPUs (AMD EPYC, Intel Xeon).", "def2-TZVPD single points in PySCF, in four functionals in SMD water, and in ωB97M-V also in C-PCM and a vacuum, 10 runs (26 atoms): 635 to 937 s each on 8 vCPUs (AMD EPYC, Intel Xeon).", "relaxation of the lowest candidates by B3LYP-D4 in C-PCM water, in PySCF (16 atoms): 359 s on 8 vCPUs (AMD EPYC).", "vibrations by B3LYP-D4 in C-PCM water, in PySCF (16 atoms): 305 s on 16 vCPUs (AMD EPYC).", "relaxation of the lowest candidates by B3LYP-D4 in C-PCM water, in PySCF, 4 runs (2 to 11 atoms): 12 to 157 s each on 4 vCPUs (AMD EPYC, Intel Xeon).", "vibrations by B3LYP-D4 in C-PCM water, in PySCF, 4 runs (2 to 11 atoms): 7 to 186 s each on 4 vCPUs (AMD EPYC, Intel Xeon).", "search by a learned potential (OrbMol-v2) plus a model of solvation, 2 runs (2 to 7 atoms): 11 to 120 s each on 4 vCPUs (AMD EPYC).", "def2-TZVPD single points in PySCF, in four functionals in SMD water, and in ωB97M-V also in C-PCM and a vacuum, 5 runs (2 to 16 atoms): 11 to 616 s each on 4 vCPUs (AMD EPYC, Intel Xeon)."]}